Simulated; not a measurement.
{"formula": "In2Ge2O7", "space_group": "Fd-3m", "property": "point defect", "of": {"defect": "N on O's site", "site": ["O", "8a", 0.125, 0.125, 0.125]}, "method": {"name": "r²SCAN supercell at one k-point, searched from several starting structures in PBEsol, corrected for its size, and set against HSE06's band edges", "program": "VASP 6.6.1, with our DFT code for the band edges and the permittivity, and pydefect 0.10.1 for the correction", "known_error": "Twenty-four acceptors' levels were 0.26 eV from measured ones on average, and mostly too deep, and localised holes were up to 0.8 eV too deep; formation energies were 0.5 eV off for Schottky and Frenkel pairs, nearly all in halides, and a like calculation of neutral oxygen vacancies was 0.8 eV off."}, "notes": ["N₂ and O₂ are taken as no richer than at 1000 K and 1 bar, and all else is at 0 K.", "The remaining notes are on the crystal's structure and ground state.", "The gap of an oxide of Zn, Cd, In or tetravalent Sn in r²SCAN is often half the real one."], "caution": "Some of these results are doubtful; see the notes after them.", "structure": {"origin_choice": 2, "cell": {"a": 9.738}, "sites": [["In", "16c", 0, 0, 0], ["Ge", "16d", 0.5, 0.5, 0.5], ["O", "8a", 0.125, 0.125, 0.125], ["O", "48f", 0.4214, 0.125, 0.125]], "relaxed_in": "r²SCAN", "starting_structure": "a calculated one from the Materials Project"}, "values": {"host_band_gap_eV": 3.09, "stable_charges": [0, -1], "further_charges_may_be_stable": true, "transition_levels": [{"charges": "0/-1", "above_valence_band_eV": 0.86, "below_conduction_band_eV": 2.22, "kind": "hole localised at the defect"}], "formation_energy_with_fermi_level_at_valence_band_top_eV": {"+1": 3.4, "0": 3.33, "-1": 4.2}, "formation_energy_with_fermi_level_in_mid_gap_eV": 2.65, "growth_for_these_energies": {"favours_the_defect": "most", "chemical_potentials_from_elements_at_0_K_eV": {"N": -1.03, "O": -2.75}, "in_equilibrium_with": ["elemental Ge", "N₂ gas at 1000 K and 1 bar", "solid In₂O₃ from the Materials Project"]}, "unpaired_electrons": {"0": 1, "-1": 0}, "capture_of_a_carrier": {"charge_before": 0, "captures": "electron", "zero_phonon_line_eV": 2.22, "relaxation_energy_eV": 1.04, "mean_phonon_energy_meV": 58, "huang_rhys_factor": 18.0, "classical_barrier_to_nonradiative_capture_eV": 0.34, "emission_peak_if_radiative_eV": 1.18, "emission_width_at_300_K_eV": 0.64}}, "ground_state": {"method": "r²SCAN", "program": "our DFT code", "energy_above_hull_meV_per_atom": 0, "magnetic_order": "none"}, "notes_on_the_results": {"notes": ["Charges from +1 to −1 were calculated, in a supercell of 88 atoms whose images lie 9.7 Å apart. There, at one mean-value k-point, away from Γ, VASP relaxed 13 defect structures with PBEsol, and then, with r²SCAN, the best at each charge that the defect held. A relaxation stops, often at its first step in the second functional, once it is predicted to gain under 4 meV more in the first or 8 meV in the second, and that gain is counted. One that runs out of steps may have up to 50 meV left. The size correction (after Kumagai and Oba) uses a static permittivity of 19.8. Of two sites it is on the one that is lowest at a charge of −1, by 0.71 eV in PBEsol. Its other charges were started only there, and on another site its levels may differ.", "Aligned by the mean electrostatic potential, HSE06's valence-band top lies 0.80 eV below r²SCAN's, and its conduction-band bottom 0.21 eV above r²SCAN's, whose gap is 2.07 eV with the supercell's settings. Unless it is said below, a deep level stays put while those edges move, so its depth changes by that edge's shift.", "At the level (0/−1) the hole is localised on a single O (one with 2 Ge and 2 In neighbours). Its energy is taken from the orbital that it empties, in the distorted cell with that orbital filled, since r²SCAN would spread it out, and moves with the valence-band top from r²SCAN to HSE06. It isn't known whether the defect can turn positive, since no starting structure put a second hole into the first one's distortion.", "At a charge of −1, it has 4 In at 2.07 Å, where O had 4 In at 2.11 Å. At a charge of 0 the defect has the localised hole. 65% of its orbital is on one O. The O's 2 bonds to Ge, of 1.86 Å, lengthen by 0.04 Å, and its 2 bonds to In, of 2.45 Å, lengthen by between 0.11 and 0.37 Å. The O moves 0.21 Å relative to those neighbours.", "At a charge of +1 it or the atoms near it can rearrange, but the best such structure that was found misses being stable by 0.06 eV where it comes nearest: it has 1 O at 1.57 Å and 4 In at 2.05 to 2.26 Å, where O had 4 In at 2.11 Å, and one O atom has moved 1.4 Å towards the defect's site.", "At a charge of 0 the defect can capture an electron from the conduction-band bottom, which frees 2.22 eV. The atoms then move, by 3.1 amu^½ Å in mass-weighted distance, and give 1.04 eV to phonons, so the emission peaks at 1.18 eV. Of that relaxation, 0.34 eV is the correction for the cell's size, mostly for the ions' polarisation beyond it. The motion and its forces are only those within the cell. By the forces that set off that motion, the phonons' mean energy is 58 meV, and so the Huang–Rhys factor is 18. That makes the band 0.58 eV wide at half its height in the cold, and 0.64 eV at 300 K. The two states' parabolas cross 0.34 eV up, which is the classical barrier to capture without light. Any error in HSE06's gap passes into these energies. Stiff modes rule the phonons' mean energy, so the Huang–Rhys factor is a lower bound. In our tests in GaN, this method's emission peaks were 0.15 to 0.9 eV too low.", "By this method a hole also traps itself in the perfect crystal, by 0.65 eV, so no more than the rest of its depth binds it to the defect.", "Only the nearest neighbours are listed, so longer bonds may be left out. HSE06 often makes so wide a gap too narrow, by a few tenths of an eV or, in the widest, by over 2 eV, so levels may lie further from one edge or both than is given, and one just inside the true gap may be missed. The edges' error also passes into the formation energies of charged states, and of those with a shallow or localised carrier."]}, "run_times": {"this_property": ["Our DFT code, r²SCAN single point (22 atoms, 4×4×4 k-mesh): 5 s on 4 vCPUs (AMD EPYC 9R45).", "Our DFT code, HSE06 single point with band energies (22 atoms, 4×4×4 k-mesh, bands at 1 k-point): 37 s on 16 vCPUs (AMD EPYC).", "Our DFT code, r²SCAN single point with band energies (22 atoms, 5×5×5 k-mesh, bands at 4 k-points): 7 s on 4 vCPUs (AMD EPYC 9R45).", "Our DFT code, r²SCAN DFPT Γ-point phonons, permittivity and Born charges with their ground state (22 atoms, 4×4×4 k-mesh, further k-points of its own for the field's response): 2.2 min on 4 vCPUs (Intel Xeon).", "pydefect, finite-size charge corrections, 21 runs: 2 to 4 s each on 4 vCPUs (AMD EPYC), summing to 53 s.", "Its runs, timed or not, include those on the perfect crystal, and any on an element, but not those behind its hull of competing phases."]}}